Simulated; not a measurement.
{"formula": "SmCo4B4", "space_group": "P4_2/n", "property": "magnetic ground state among collinear orders", "method": {"name": "r²SCAN", "program": "our DFT code", "known_error": "On metals of V to Ni other than oxides and halides in our tests, it told rightly whether a magnet has a net moment or is an antiferromagnet in 82 of 96, made strong magnets' net moments 14% too large on average, and gave moments to 13 of 22 that have no magnetic order. Its competing phases and elements may have used one too. Put on one zero, their energies agreed within 0.13 meV per atom in nine of ten, but about one magnetic run in fifty ended in another state."}, "notes": ["The moments are spins alone, and a site's is that within a sphere whose radius is about 0.4 of its atom's shortest bond.", "Sm is calculated as trivalent, with its 4f electrons held in the core, so their moment and levels are left out. Its PAW file is pslibrary's, regenerated with an added f projector that was set by agreement with VASP.", "Plain r²SCAN's moments in the antiferromagnetic metals that we tested were about right where the measured ones are large, but 1 to 2 μB too high where those are about 2 μB or less. Plain r²SCAN also gives moments, small or large, to many metals that have no magnetic order."], "caution": "Some of these results are doubtful; see the notes after them.", "values": {"magnetic_order_without_4f_moments": "antiferromagnetic", "kind_of_order_is_decided_in_this_method": false, "net_moment_without_4f_moments_μB_per_formula_unit": 0.0, "site_moments_without_4f_moments_μB": {"Co": [0.47, -0.47, 0.23, -0.23]}, "list_of_orders": [{"order": "spins opposed in none of the Co–Co pairs at 2.56 Å and all at 2.62 Å (0.3 μB on only half of the Co)", "energy_meV_per_magnetic_atom": -0.8}, {"order": "the ground state's order (spins opposed in none of the Co–Co pairs at 2.56 Å and 2/5 at 2.62 Å)", "energy_meV_per_magnetic_atom": -0.8}, {"order": "no moments", "energy_meV_per_magnetic_atom": 0}]}, "structure": {"origin_choice": 2, "cell": {"a": 6.981, "c": 3.768}, "sites": [["Sm", "2a", 0.25, 0.25, 0.25], ["Co", "8g", 0.1083, 0.6342, 0.1439], ["B", "8g", 0.0467, 0.9119, 0.1469]], "relaxed_in": "r²SCAN", "starting_structure": "a calculated one from the Materials Project"}, "ground_state": {"method": "r²SCAN", "program": "our DFT code", "energy_above_hull_meV_per_atom": 0}, "notes_on_the_results": {"notes": ["By their coarse meshes of k-points, the list's energies can be several meV off.", "One compound that might be among its lowest competing phases, Sm₁₁Co₄₀B₄₀ (from the Materials Project, space group P-42_1c, with 182 atoms in its primitive cell), went uncalculated, so the energy above the hull may be too low.", "Learned potentials relaxed some other structures of this formula and put them higher, and DFT didn't calculate them, so one may still be lower.", "The magnetic order is undecided, since the lowest states are too close to rank with confidence. The values are for one of them. Spins are parallel out to 2.55 Å, and opposed in half of the Co–Co pairs at 2.61 Å and in none at 2.64 Å. DFT often gives a metal weak moments, outside its 4f shells, that the real one lacks, so this one's may not be real. In the real crystal, ordered 4f spins can induce such weak moments, and set their order.", "This is the lowest state found from 30 collinear starts. The list's distances and energies, per Co, are from rougher runs with fewer k-points, on the structure relaxed from parallel spins. With the two compared states relaxed and with the full k-points, this state lies 1.0 meV per Co below the state without moments. The order that is lowest in the list ends 0.3 meV per Co above this one."]}}